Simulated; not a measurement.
{"formula": "Gd4Si2O7Se3", "space_group": "I4_1/amd", "property": "orbital make-up of the electronic states", "method": {"name": "r²SCAN, with Löwdin's projections of the states", "program": "our DFT code", "known_error": "In our tests on 61 crystals, our DFT code and VASP agreed within 0.05 eV on a centre and 1 point on a share nine times in ten, but another choice of orbitals often changes a share by 10 to 60% of itself, and typically moves a centre by 0.1 eV, or by 0.3 for an early metal's d and 0.7 for a metal's p."}, "notes": ["Our DFT code projects the states on free atoms' orbitals, made orthogonal by Löwdin's method, and our own script averages over energy, so counts and shares are approximate.", "A shell's centre is the mean energy of the middle 80% of its filled states, over all its element's atoms, and its marks are the means around their 10% and 90% points. Its count includes its share of the bonds, so a formally empty shell has one too.", "What a shell has below the lowest energy that is counted, as in the 2s bands of N, O and F, is left out, so its count can be short.", "r²SCAN puts Gd's filled 4f states about 3 eV too high, and its empty ones too low.", "Energies are from the valence-band top, and states are counted down to −12 eV. A shell may have gaps between its marks, so its centre is a mean and needn't be a level. Weight in a distant band can pull a mark far out, and the centre too.", "The shares of the highest filled and the lowest empty state are means over any states that are degenerate with them. Those within 0.3 eV can differ, since a flatter band nearby can outweigh that state.", "The rest of the states lies in shells that aren't named, such as most elements' outer s, or in no orbital, as between the atoms. Most metals' empty p shells aren't projected on, so their neighbours' counts and shares take in part of that weight.", "The d shell of Gd is wide enough to take in part of the neighbours' states, so its weight in the filled states can be too high.", "These states are calculated without spin–orbit coupling, which would split Gd 4f and Se 4p.", "The remaining notes are on the crystal's structure and ground state.", "The gap in r²SCAN is typically 20 to 30% too narrow, by our tests.", "r²SCAN can choose the wrong magnetic order, or give one to a crystal that really has none."], "caution": "The crystal's structure or ground state is in some doubt; see the notes after the results.", "structure": {"origin_choice": 2, "cell": {"a": 11.934, "c": 14.125}, "sites": [["Gd", "16g", 0.1723, 0.4223, 0.875], ["Gd", "16h", 0, 0.0105, 0.3333], ["Si", "16h", 0, 0.1255, 0.0934], ["O", "8e", 0, 0.25, 0.1418], ["O", "16h", 0, 0.0209, 0.1695], ["O", "32i", 0.1199, 0.1094, 0.0402], ["Se", "4a", 0, 0.75, 0.125], ["Se", "4b", 0, 0.25, 0.375], ["Se", "16f", 0.3545, 0, 0]], "relaxed_in": "r²SCAN", "starting_structure": "a calculated one from the Materials Project"}, "values": {"filled_shells": {"Gd 5d": {"electrons_per_atom": 1.4, "centre_eV": -3.73, "lower_mark_eV": -7.7, "upper_mark_eV": -1.2}, "Gd 4f": {"electrons_per_atom": 7.1, "centre_eV": -4.76, "lower_mark_eV": -5.1, "upper_mark_eV": -4.3}, "Si 3p": {"electrons_per_atom": 0.9, "centre_eV": -6.53, "lower_mark_eV": -8.3, "upper_mark_eV": -4.7}, "O 2p": {"electrons_per_atom": 5.0, "centre_eV": -4.92, "lower_mark_eV": -7.5, "upper_mark_eV": -3.1}, "Se 4p": {"electrons_per_atom": 4.7, "centre_eV": -1.75, "lower_mark_eV": -3.5, "upper_mark_eV": -0.6}}, "shares_within_0.3_eV_of_the_valence_band_top_percent": {"Se 4p": 82, "O 2p": 8, "Gd 5d": 6, "Gd 4f": 2, "the rest": 2}, "shares_within_0.3_eV_of_the_conduction_band_bottom_percent": {"Gd 4f": 97, "Gd 5d": 1, "the rest": 1}, "shares_of_the_highest_filled_state_percent": {"Se 4p": 88, "Gd 5d": 6, "O 2p": 3, "Gd 4f": 1, "the rest": 1}, "shares_of_the_lowest_empty_state_percent": {"Gd 4f": 87, "Gd 5d": 10, "the rest": 2}}, "ground_state": {"method": "r²SCAN", "program": "our DFT code", "energy_above_hull_meV_per_atom": 0, "magnetic_order": "ferrimagnetic", "kind_of_order_is_decided_in_this_method": false}, "notes_on_the_results": {"notes": ["The remaining notes are on the crystal's structure and ground state.", "The magnetic order is undecided, since the lowest states are too close to rank with confidence. Its opposed Gd moments are equal, as in an antiferromagnet, and it counts as ferrimagnetic only because no symmetry relates their sites."]}, "run_times": {"this_property": ["Our DFT code, r²SCAN single point with density of states (64 atoms, 3×3×3 k-mesh, 7×7×7 k-mesh for the density of states, spin-polarised): 12 min on 16 vCPUs (Intel Xeon)."]}}